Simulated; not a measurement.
{"formula": "Mg3Hf2Ni2", "space_group": "Cmmm", "property": "electric field gradients and quadrupole couplings", "method": {"name": "r²SCAN", "program": "our DFT code", "known_error": "In our tests on 74 crystals, 83 quadrupole couplings of various elements lay typically 10% from the measured ones, and within 25% four times in five, though small ones can be far off."}, "notes": ["The gradients are for atoms at rest. Vzz is the tensor's principal value of largest size. A coupling is the size of eQVzz/h, for the isotope's tabulated quadrupole moment Q (Stone, IAEA, INDC(NDS)-0833, 2021). A site's number counts its element's sites in the structure's order.", "Spin–orbit coupling is left out, which can move the gradients at and beside Hf. In our tests it moved some heavy elements' by next to nothing, and Bi's in Bi₂Se₃ by over half.", "The gradient at Ni is less sure than the known error says. In our repeats of gradients over 0.3 × 10²¹ V/m² that passed our other checks, our DFT code's and VASP's sizes differed by over a quarter at 17 of 48 sites of Ni and 12 of 44 of Ir, against 4% of all others."], "caution": "Some of these results are doubtful; see the notes after them.", "values": {"sites": {"Mg1": {"Vzz_1e21_V_per_m2": -0.58, "asymmetry": 0.14, "Vzz_axis": "along b", "isotope": "25Mg", "quadrupole_coupling_size_MHz": 2.81, "highest_NQR_line_MHz": 0.841}, "Mg2": {"Vzz_1e21_V_per_m2": -1.3, "asymmetry": 0.07, "Vzz_axis": "along b (towards a neighbouring Ni)", "isotope": "25Mg", "quadrupole_coupling_size_MHz": 6.26, "highest_NQR_line_MHz": 1.88}, "Hf": {"Vzz_1e21_V_per_m2": 14.4, "asymmetry": 0.2, "isotope": "177Hf", "quadrupole_coupling_size_MHz": 1173, "highest_NQR_line_MHz": 250}, "Ni": {"Vzz_1e21_V_per_m2": 5.32, "asymmetry": 0.03, "isotope": "61Ni", "quadrupole_coupling_size_MHz": 20.8, "highest_NQR_line_MHz": 10.4}}}, "structure": {"cell": {"a": 3.973, "b": 20.35, "c": 3.252}, "sites": [["Mg", "2a", 0, 0, 0], ["Mg", "4j", 0, 0.4161, 0.5], ["Hf", "4i", 0, 0.1837, 0], ["Ni", "4j", 0, 0.2881, 0.5]], "relaxed_in": "r²SCAN", "starting_structure": "a calculated one, made by putting other elements into a structure from the Materials Project or the Crystallography Open Database and relaxing it with the learned potential PET-OMat"}, "ground_state": {"method": "r²SCAN", "program": "our DFT code", "energy_above_hull_meV_per_atom": 29, "magnetic_order": "none"}, "notes_on_the_results": {"notes": ["At Hf and Ni, a coarser mesh of k-points may change the gradient by up to a quarter, or by 0.04 × 10²¹ V/m² where it is small."]}, "run_times": {"this_property": ["Our DFT code, r²SCAN single point with electric field gradients, 2 runs (7 atoms): 16 s (1,440 k-points) and 25 s (3,060 k-points) on 16 vCPUs (AMD EPYC)."]}}